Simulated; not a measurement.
{"formula": "Zn2Mn3O8", "space_group": "P6_3mc", "property": "relaxed structure and formation energy", "method": {"name": "r²SCAN+U (U = 1.7 eV on Mn)", "program": "dft", "known_error": "On oxides and halides with a U in our tests, it missed measured formation enthalpies by 0.03 eV per atom and volumes by 1% on average. Its competing phases and elements may have used any of our builds. Put on one zero, their energies agreed within 0.13 meV per atom in nine of ten, but about one magnetic run in fifty ended in another state."}, "notes": ["A learned potential took the relaxation's first steps, and DFT finished it. No distortion of lower symmetry was looked for, except any that an order of spins or orbitals brings, so the crystal may be unstable against one.", "The hull is built from a list of measured and predicted phases of these elements, in the same method. Most of those were relaxed by a learned potential and then loosely by DFT, which in a few left the potential's cell as it was.", "The energies of the metals with a U, and of O₂, F₂ and Cl₂, each have a shift that is fitted to measured formation enthalpies.", "A label such as Zn1 counts that element's sites, in the structure's order.", "The formation energy is relative to hcp Zn, Mn's fitted energy and O₂'s fitted energy.", "The relaxed crystal is itself among the listed phases, one from the Materials Project.", "In our tests on oxides, the gap in r²SCAN with a U missed measured ones by 0.5 eV on average, and was about as often too wide as too narrow.", "r²SCAN+U can choose the wrong magnetic order, or give one to a crystal that really has none."], "values": {"formation_energy_eV_per_atom": -1.827, "energy_above_hull_meV_per_atom": 14, "band_gap_eV": 1.53, "gap_is_direct": false, "least_direct_gap_eV": 1.75, "density_g_per_cm3": 5.31, "volume_Å3_per_atom": 10.19, "magnetic_order": "ferromagnetic", "kind_of_order_is_decided_in_this_method": true, "net_moment_μB_per_formula_unit": 9.0, "dimensions_of_bonding": 3, "is_polar": true, "nearest_neighbours_Å": {"Mn–O": 1.86, "Zn–O": 1.91}, "neighbours": {"Zn1": "4 O (3 at 1.91 and 1 at 2.01 Å) [ZnO₄ tetrahedron, angles 106 to 113°]", "Zn2": "6 O (3 at 2.02 and 3 at 2.16 Å) [ZnO₆ octahedron, angles 73 to 97°]", "Mn": "6 O at 1.86 to 1.96 Å [MnO₆ octahedron, angles 82 to 98°]", "O1": "3 Mn at 1.90 Å", "O2": "3 Mn at 1.96 Å and 1 Zn at 2.01 Å", "O3": "2 Mn at 1.86 Å and 1 Zn at 2.02 Å", "O4": "2 Zn at 1.91 and 2.16 Å and 2 Mn at 1.93 Å"}, "shortest_distances_of_other_pairs_Å": {"Mn–Mn": 2.83, "Zn–Mn": 3.15, "Zn–Zn": 3.49}, "lowest_mixture_of_other_formulas": [{"formula": "ZnMnO3", "space_group": "R-3", "share_of_atoms": 0.769, "formation_energy_eV_per_atom": -1.822, "structure_is_from": "the Materials Project"}, {"formula": "MnO2", "space_group": "P4_2/mnm", "share_of_atoms": 0.231, "formation_energy_eV_per_atom": -1.836, "structure_is_from": "the Materials Project"}], "energy_above_that_mixture_meV_per_atom": -2}, "measured": ["Measured on Mn3Zn2O8 (ordered spinel): density 5.06 g/cm³ (X-ray density)."], "structure": {"cell": {"a": 5.756, "c": 9.234}, "sites": [["Zn", "2b", "1/3", "2/3", 0], ["Zn", "2b", "1/3", "2/3", 0.3861], ["Mn", "6c", 0.1636, 0.8364, 0.6742], ["O", "2a", 0, 0, 0.0688], ["O", "2b", "1/3", "2/3", 0.7821], ["O", "6c", 0.158, 0.842, 0.2768], ["O", "6c", 0.482, 0.518, 0.5561]], "relaxed_in": "r²SCAN+U (U = 1.7 eV on Mn)", "before_relaxation": {"source": "a calculated one from the Materials Project", "space_group": "P6_3mc", "cell": {"a": 5.744, "c": 9.242}, "sites": [["Zn", "2b", "1/3", "2/3", 0], ["Zn", "2b", "1/3", "2/3", 0.3873], ["Mn", "6c", 0.1636, 0.8364, 0.6749], ["O", "2a", 0, 0, 0.0692], ["O", "2b", "1/3", "2/3", 0.7827], ["O", "6c", 0.1577, 0.8423, 0.2776], ["O", "6c", 0.4819, 0.5181, 0.5573]]}}, "notes_on_the_results": {"notes": ["Through its 4 O, Zn1 shares corners with 3 Zn (Zn–O–Zn 118°) and 9 Mn. Through its 6 O, Zn2 shares edges with 3 Mn, and corners with 3 Zn (Zn–O–Zn 118°) and 6 Mn. Through its 6 O, Mn shares edges with 1 Zn and 4 Mn, and corners with 5 Zn.", "The crystal lies 14 meV per atom above another structure of this formula, one built by analogy with a form of Co₂Mn₃O₈, in space group Pmn2_1. That structure has a formation energy of −1.840 eV per atom and 10.2 Å³ per atom, and is listed with 26 atoms in its primitive cell. On its own mesh of k-points, that structure's gap is 1.9 eV in r²SCAN+U (a full calculation may find another magnetic order, and a gap that differs by about 1 eV).", "Occupations of the d shells' natural orbitals, out of 1 for each spin, with U = 1.7 eV on Mn: Mn, majority 0.99 × 3, 0.51, 0.48 and minority 0.32, 0.31, 0.16, 0.10 × 2.", "The band gap is indirect, from Γ to M. Both edges of the gap belong to the majority spin. The least direct gap within one spin lies at a point near k = (0.43, 0, 0). Here k is in the reciprocal axes of the conventional cell."]}, "run_times": {"relaxation_and_ground_state": ["The learned potential PET-OMat, first guess at the structure, which DFT may not use (26 atoms): 9 s on 4 vCPUs (Intel Xeon).", "r²SCAN+U single point, 18 runs: from 19 s (26 atoms, 48 k-points, spin-polarised, light settings) to 4.2 min (52 atoms, 98 k-points, spin-polarised) on 4 vCPUs, summing to 18 min.", "r²SCAN+U relaxation (26 atoms, 48 k-points, spin-polarised, 6 steps): 39 s on 4 vCPUs (Intel Xeon 6975P-C).", "r²SCAN+U single point with band energies, 2 runs (26 atoms, 196 k-points, spin-polarised): 1.8 min (bands at 49 k-points) and 2.8 min (bands at 19 k-points) on 4 vCPUs (Intel Xeon).", "Together these used 92 vCPU-minutes."]}}